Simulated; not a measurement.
{"formula": "LiSiBO4", "space_group": "I-4", "property": "electric field gradients and quadrupole couplings", "method": {"name": "r²SCAN", "program": "dft", "known_error": "In our tests on 74 crystals, 83 quadrupole couplings of various elements lay typically 10% from the measured ones, and within 25% four times in five, though small ones can be far off."}, "notes": ["The gradients are for atoms at rest. Vzz is the tensor's principal value of largest size. A coupling is the size of eQVzz/h, for the isotope's tabulated quadrupole moment Q (Stone, IAEA, INDC(NDS)-0833, 2021).", "The remaining notes are on the crystal's structure and ground state.", "The gap in r²SCAN is typically 20 to 30% too narrow, by our tests."], "values": {"sites": {"Li": {"Vzz_1e21_V_per_m2": 0.148, "asymmetry": 0.0, "isotope": "7Li", "quadrupole_coupling_size_MHz": 0.143, "highest_NQR_line_MHz": 0.071}, "Si": {"Vzz_1e21_V_per_m2": 0.75, "asymmetry": 0.0}, "B": {"Vzz_1e21_V_per_m2": -0.087, "asymmetry": 0.0, "Vzz_axis": "along c", "isotope": "11B", "quadrupole_coupling_size_MHz": 0.085, "highest_NQR_line_MHz": 0.043}, "O": {"Vzz_1e21_V_per_m2": 8.71, "asymmetry": 0.5, "isotope": "17O", "quadrupole_coupling_size_MHz": 5.39, "highest_NQR_line_MHz": 1.55}}}, "structure": {"cell": {"a": 4.391, "c": 6.829}, "sites": [["Li", "2a", 0, 0, 0], ["Si", "2b", 0, 0, 0.5], ["B", "2c", 0, 0.5, 0.25], ["O", "8g", 0.1552, 0.2719, 0.3719]], "relaxed_in": "r²SCAN", "starting_structure": "a calculated one from the Materials Project"}, "ground_state": {"method": "r²SCAN", "program": "dft", "energy_above_hull_meV_per_atom": 0, "magnetic_order": "none"}, "notes_on_the_results": {"notes": ["By Löwdin's projections, B's p orbital along the axis of Vzz holds 0.60 electrons, and the two across it 0.59 each on average. These counts move charge from anions to cations, so they compare only between sites with like neighbours, and to about 0.03 electron. In our tests an imbalance of under 0.2 electron followed the gradient poorly."]}, "run_times": {"this_property": ["r²SCAN single point with electric field gradients (7 atoms, 576 k-points): 7 s on 4 vCPUs (AMD EPYC).", "r²SCAN single point (7 atoms, 576 k-points): 9 s on 4 vCPUs (AMD EPYC).", "Together these used 64 vCPU-seconds."]}}